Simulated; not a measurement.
{"formula": "ZnSe", "space_group": "P6_3mc", "property": "barrier to an ion's migration", "of": {"ion": "Zn", "charge": 2, "mechanism": "vacancy", "path": "the easiest"}, "method": {"name": "HSE06 in a supercell, on paths from nudged elastic bands in the learned potential PET-MAD", "program": "The DFT code, with UPET 0.3.1 and ASE 3.30 for the paths", "known_error": "In our tests on 21 barriers of charged defects in insulators, nearly all of them vacancies, HSE06 missed the measured one by 0.16 eV on average and was too low in 17, where r²SCAN missed by 0.13 eV."}, "notes": ["The barrier is the least energy, above the lowest form of one isolated vacancy, at which the hops that were found join into an endless path. The energy to make the vacancy, its binding to other defects, and zero-point motion are left out.", "The supercell has 48 atoms and repeats every 10.4 Å, with the crystal's lattice held. The vacancy is made by removing Zn²⁺, against a uniform background charge, so no polaron goes with it. The lattice is r²SCAN's, and HSE06's own could give another barrier. The potential has no notion of charge, so its own energies may be those of another charge.", "The potential's own figures and the size corrections come from structures that the learned potential PET-MAD relaxed and DFT didn't. The potential was trained on r²SCAN, and has no notion of charge.", "Each energy has its own size correction, for the strain between the defect and its periodic copies, which the potential finds in a cell of 192 atoms. By a sum over point charges, the charge's interaction with its copies makes the barrier too high by about 0.7 eV divided by the static permittivity, which wasn't calculated.", "HSE06 samples the supercell's whole zone with one special k-point.", "The limiting hop is that of DFT's path, and needn't be the one that sets the potential's own barrier.", "The search follows a limited number of forms and hops, and can miss a lower path.", "Fixed settings of the search for hops, unless a run says otherwise: BFGS relaxes the defect's forms to 0.015 eV/Å or for 150 steps, whichever comes first. Each hop is first relaxed halfway along, in up to 5 of the roomiest ways past the atoms in between. Only hops that may bear on a barrier, and a few more, get a band, by one of those ways. Another way gets one only if its middle lies below that band's top, so a lower way can be missed. A band starts with 5 to 9 images between its ends, and has springs of 1 eV/Å² and the improved tangent. FIRE moves it to 0.3 eV/Å or for 25 steps, and then, with its top image climbing and looser limits for the others, to 0.04 eV/Å or for 80 steps. A band that passes a resting place is split there. A top image that hasn't settled is then moved on its own, by BFGS. A hop is given up if its ends relax to other places, if over 0.12 eV/Å is left on its top image, or if an atom jumps over 2.2 Å between images. In a larger cell BFGS relaxes each form and saddle to 0.01 eV/Å or for 110 steps, with a saddle kept from moving along its band. Any band still running 120 minutes into the search is stopped, and so is any relaxation at 180 minutes.", "Fixed settings of DFT's correction of a hop: it takes up to 10 quasi-Newton steps, which start from the potential's force constants and move no atom over 0.2 Å. They end once the next is predicted to change the energy by under 0.02 eV, or 0.06 after the last that is allowed, and that change is added. A saddle whose first forces reach 0.15 eV/Å (rms) is also tested by a step off it, if any step is left. HSE06 takes its own such steps after the semilocal functional's, from that one's geometry and force constants wherever it has settled the cell.", "The remaining notes are on the crystal's structure and ground state.", "The gap in r²SCAN is typically 20 to 30% too narrow, by our tests."], "structure": {"cell": {"a": 4, "c": 6.57}, "sites": [["Zn", "2b", "1/3", "2/3", 0], ["Se", "2b", "1/3", "2/3", 0.374]], "relaxed_in": "r²SCAN", "starting_structure": "a measured one from the Crystallography Open Database"}, "values": {"barrier_eV": 1.25, "hops_calculated_in_DFT": [{"between": "two Zn sites", "length_Å": 4.0, "direction": "along a", "saddle_above_the_lowest_form_eV": 1.25}, {"between": "two Zn sites", "length_Å": 4.02, "saddle_above_the_lowest_form_eV": 1.27}], "neighbours_of_the_moving_ion": {"at_the_limiting_saddle": "2 Se at 2.33 to 2.70 Å, 3 more Se at 2.76 to 2.83 Å and 2 Zn at 3.16 to 3.41 Å", "nearest_other_atom_there": "Se at 3.64 Å", "nearest_Se_there_had_they_not_moved": "2.08 to 2.86 Å", "nearest_Se_when_it_is_on_its_lattice_site": "4 at 2.45 Å"}, "size_correction_in_the_barrier_eV": 0.02, "by_the_learned_potential_alone": {"barrier_eV": 1.2, "energies_along_the_limiting_hop_without_size_correction_eV": [0.0, 0.21, 0.61, 1.05, 1.27, 1.06, 0.63, 0.2, 0.0], "limiting_hop_bows_by_Å": 0.8}}, "ground_state": {"method": "r²SCAN", "program": "dft", "energy_above_hull_meV_per_atom": 0, "magnetic_order": "none"}, "notes_on_the_results": {"notes": ["For the vacancy, DFT's energy is that of a structure which the potential relaxed and DFT didn't, since DFT's forces on it were already small.", "For comparison, r²SCAN by the DFT code puts the limiting saddle 1.26 eV above the same form of the vacancy, with the same correction for the cell's size, where HSE06 has 1.25. r²SCAN's forces were already small for the vacancy, which it left as the potential had relaxed it.", "On the vacancy as the potential had relaxed it, HSE06 found forces of 0.06 eV/Å (rms), for which the change from relaxing, under 0.02 eV, was only estimated. On the saddle as r²SCAN had relaxed it, HSE06 found forces of 0.03 eV/Å (rms), for which the change from relaxing, under 0.02 eV, was only estimated.", "Of 3 candidate hops, the potential has a finished band for 2. Those with no finished band include one of 5.67 Å, whose roughly relaxed middle lies at 2.26 eV.", "In the supercell the potential has 1.23 eV for the saddle that limits its own easiest path, and on the same structures, with no atom moved, a second potential, PET-OMat, has 1.26 eV."]}, "run_times": {"this_property": ["HSE06 single point, 4 runs: from 8 s (4 atoms, 75 k-points) to 70 s (47 atoms, 1 k-point, charged cell) on 16 vCPUs (AMD EPYC), summing to 3.1 min.", "r²SCAN single point, 6 runs: from 5 s (4 atoms, 75 k-points) to 30 s (47 atoms, 1 k-point, charged cell) on 4 vCPUs (AMD EPYC), summing to 2.3 min.", "The learned potential PET-MAD, relaxations and nudged elastic bands for a vacancy's hops, then single points of the smaller cell in PET-OMat (47 atoms, at least 2 paths, minima and saddles relaxed again with 191 atoms): 60 s on 16 vCPUs (AMD EPYC).", "The learned potential PET-MAD, finite-difference Hessian to precondition DFT's steps, 3 runs (47 atoms): 24 to 26 s each on 4 vCPUs (Intel Xeon), summing to 76 s.", "Together these used 80 vCPU-minutes."]}}